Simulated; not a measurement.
{"formula": "NiP2TeO8", "space_group": "P2_1/m", "property": "band gap", "method": {"name": "HSE06, without phonons or spin–orbit coupling, but for the values that name the coupling", "program": "dft", "known_error": "In our tests on 44 magnetic insulators of 3d metals, HSE06 missed the measured gap, mostly an edge of absorption, by 0.7 eV on average, and was usually too wide."}, "notes": ["Whether the gap is direct is judged in the zone of the magnetic cell, which is twice as large as the crystal's primitive cell and folds its bands.", "Excitations within a partly filled d shell can absorb light far below this gap.", "That is with the moments along c, and is only an estimate, since a magnet's band edges may be other states in the two methods.", "The remaining notes are on the crystal's structure and ground state.", "r²SCAN+U can choose the wrong magnetic order, or give one to a crystal that really has none."], "caution": "The crystal's structure or ground state is in some doubt; see the notes after the results.", "values": {"band_gap_eV": 4.98, "gap_type": "indirect", "least_direct_gap_eV": 5.03, "band_gap_with_spin_orbit_eV": 4.97, "sizes_of_the_largest_moments_within_atomic_spheres_μB": {"Ni": 1.73}}, "structure": {"cell": {"a": 4.78, "b": 6.36, "c": 9.7, "beta": 99.82}, "sites": [["Ni", "2e", 0.155, 0.25, 0.2175], ["P", "2e", 0.7419, 0.25, 0.4068], ["P", "2e", 0.8329, 0.25, 0.8921], ["Te", "2e", 0.2864, 0.25, 0.6808], ["O", "2e", 0.1446, 0.25, 0.8519], ["O", "2e", 0.4232, 0.25, 0.3981], ["O", "2e", 0.8715, 0.25, 0.5628], ["O", "2e", 0.8782, 0.25, 0.0478], ["O", "4f", 0.1449, 0.5661, 0.6731], ["O", "4f", 0.3308, 0.5575, 0.1779]], "relaxed_in": "r²SCAN+U (U = 2.4 eV on Ni)", "starting_structure": "a calculated one from the Materials Project"}, "ground_state": {"method": "r²SCAN+U", "program": "dft", "energy_above_hull_meV_per_atom": 48, "band_gap_eV": 3.83, "band_gap_with_spin_orbit_eV": 3.82, "magnetic_order": "antiferromagnetic"}, "notes_on_the_results": {"notes": ["The gap with spin–orbit coupling is HSE06's, less the 0.01 eV that the coupling takes from the gap in r²SCAN+U on this structure.", "The remaining notes are on the crystal's structure and ground state.", "The crystal's relaxation moved far from the starting structure."]}, "run_times": {"this_property": ["HSE06 single point with band energies (48 atoms, 12 k-points, bands at 10 k-points, spin-polarised): 1.9 min on 32 vCPUs (AMD EPYC)."]}}